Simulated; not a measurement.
{"formula": "AsTe", "space_group": "C2", "property": "phonon spectrum", "method": {"name": "harmonic phonons by finite displacements in r²SCAN+rVV10", "program": "Our DFT code for the forces and phonopy 4.13 for the interpolation, with our own scripts for the force constants and sums", "known_error": "In our tests of r²SCAN, 11 of 136 crystals with a measured structure had an imaginary mode, and in 7 crystals whose lowest mode was at 20i to 73i cm⁻¹, VASP's lay within 9 cm⁻¹ of it."}, "notes": ["The force constants are from frozen waves at 6 distinct wavevectors, on a superlattice that is at least 9 Å across.", "The LO–TO splitting is from Born charges and ε∞ found by perturbation theory in our DFT code with r²SCAN.", "The zone's boundary is listed only where a wave doubles the cell.", "A negative frequency is an imaginary one.", "Wavevectors q are in the reciprocal axes of the conventional cell.", "The values leave out spin–orbit coupling.", "The remaining notes are on the crystal's structure and ground state.", "Without spin–orbit coupling, a narrow gap in r²SCAN+rVV10 of a compound of Sb, Te, Hg or Tl can be too wide as well as too narrow."], "caution": "Some of these results are doubtful; see the notes after them.", "structure": {"cell": {"a": 7.685, "b": 5.753, "c": 5.791, "beta": 90.57}, "sites": [["As", "4c", 0.1308, 0, 0.3764], ["Te", "4c", 0.1741, 0.4404, 0.2533]], "relaxed_in": "r²SCAN+rVV10", "starting_structure": "a calculated one from the Alexandria database"}, "values": {"has_imaginary_modes": true, "most_imaginary_frequency_cm-1": -12, "most_imaginary_at": "q = (1, 0, 0)", "highest_frequency_cm-1": 234, "optical_frequencies_at_gamma_cm-1": [60, 77, 94, 117, 161, 190, 192, 214, 226], "frequencies_at_zone_boundary_cm-1": {"q = (1, 0, 0)": [-12, 35, 55, 67, 68, 86, 98, 174, 181, 197, 204, 233], "q = (0, 0, 1/2)": [7, 16, 41, 61, 76, 88, 114, 160, 192, 192, 212, 228], "q = (1, 0, 1/2)": [22, 30, 58, 67, 70, 85, 103, 171, 181, 196, 206, 234], "q = (1/2, 1/2, 0)": [24, 39, 51, 62, 76, 90, 122, 172, 191, 205, 214, 227], "q = (1/2, 1/2, 1/2)": [31, 37, 49, 62, 76, 94, 120, 172, 191, 205, 216, 229]}, "dispersion_cm-1": {"(ζ, 0, 0)": {"ζ = 0": [0, 0, 0, 61, 77, 94, 122, 161, 190, 195, 215, 226], "ζ = 1/4*": [-19, 14, 24, 61, 78, 90, 122, 162, 190, 194, 213, 227], "ζ = 1/2*": [-22, 21, 45, 63, 75, 84, 117, 164, 190, 194, 209, 230], "ζ = 3/4*": [-17, 29, 59, 62, 68, 83, 107, 169, 185, 196, 206, 232], "ζ = 1": [-12, 35, 55, 67, 68, 86, 98, 174, 181, 197, 204, 233]}, "(0, ζ, 0)": {"ζ = 0": [0, 0, 0, 60, 78, 94, 117, 164, 190, 193, 214, 226], "ζ = 1/4*": [-14, 21, 44, 62, 76, 94, 118, 169, 193, 197, 215, 225], "ζ = 1/3*": [-15, 28, 53, 61, 75, 94, 119, 171, 193, 201, 216, 225], "ζ = 1/2*": [4, 39, 57, 58, 76, 96, 116, 175, 190, 205, 215, 227], "ζ = 3/4*": [23, 37, 54, 63, 73, 92, 103, 177, 184, 205, 205, 231], "ζ = 1": [-12, 35, 55, 67, 68, 86, 98, 174, 181, 197, 204, 233]}, "(0, 0, ζ)": {"ζ = 0": [0, 0, 0, 60, 77, 94, 117, 161, 190, 193, 214, 226], "ζ = 1/8*": [-4, 7, 16, 60, 77, 93, 117, 161, 190, 192, 214, 226], "ζ = 1/4*": [2, 11, 29, 60, 77, 91, 116, 161, 191, 192, 213, 227], "ζ = 3/8*": [6, 14, 38, 60, 77, 89, 115, 160, 191, 192, 212, 227], "ζ = 1/2": [7, 16, 41, 61, 76, 88, 114, 160, 192, 192, 212, 228]}}, "density_of_states": {"bin_width_cm-1": 20, "percent_of_modes": [4, 11, 9, 16, 8, 7, 1, 0, 8, 12, 13, 8], "percent_imaginary": 1.4}, "mean_frequency_cm-1": null, "zero_point_energy_meV_per_atom": null, "vibrational_entropy_J_per_K_mol_atoms": null, "isochoric_heat_capacity_J_per_K_mol_atoms": null}, "ground_state": {"method": "r²SCAN+rVV10", "program": "our DFT code", "energy_above_hull_meV_per_atom": 98, "magnetic_order": "none"}, "notes_on_the_results": {"notes": ["There are imaginary modes at 1 of the 6 wavevectors that were calculated. The lowest calculated mode is 12i cm⁻¹ at the zone-boundary point q = (1, 0, 0). It has 66% of its kinetic energy on Te and 34% on As. So the crystal would probably distort at 0 K, unless zero-point motion prevents it. Heat can make such a structure stable, which harmonic phonons can't show. The interpolation between the waves goes down to 22i cm⁻¹, which may be its own error.", "The optical frequencies at Γ are without the shift of the longitudinal modes, which takes none above the highest.", "The sums over the modes don't count as values, since they need every mode to be real. With every imaginary mode, which is 1.4% of all, taken as a real one of the same size, the sums over the zone give a mean frequency of 120 cm⁻¹, a zero-point energy of 22.3 meV per atom, and at 298 K an entropy of 45.7 and a heat capacity of 24.0 J/(K·mol of atoms). The lowest gap in the spectrum runs from 122 to 160 cm⁻¹.", "The dispersion's lines are in the reciprocal axes of the conventional cell, and run from Γ up to the wave that doubles the primitive cell. A point with * is interpolated, which is least sure for the lowest branches, and can make a real mode imaginary. At ζ = 0 the longitudinal modes have their shift for that direction. On a superlattice under 10 Å across, a low mode with * can be off by half or more, as one was in our test of HfVGe. A mode with * that lies below the lowest calculated one may be the interpolation's own error. Here the interpolation may well make the lowest modes too soft.", "The remaining notes are on the crystal's structure and ground state.", "The crystal's relaxation began in space group P1 with 4 atoms in the primitive cell, and ended within 0.03 Å of the higher symmetry of space group C2.", "Another structure of this formula, one built by analogy with a form of SbTe, in space group P-3m1, lies 61 meV per atom below the crystal."]}, "run_times": {"this_property": ["Our DFT code, r²SCAN+rVV10 single point (4 atoms, 480 k-points): 26 s on 4 vCPUs (Intel Xeon).", "Our DFT code, r²SCAN+rVV10 single point, 56 runs: from 10 s (4 atoms, 480 k-points) to 55 s (8 atoms, 240 k-points) on 16 vCPUs, summing to 25 min.", "Our DFT code, r²SCAN DFPT permittivity and Born charges with their ground state (4 atoms, 210 k-points, 448-point k-mesh for the density and further k-points of its own for the field's response): 93 s on 16 vCPUs (Intel Xeon).", "phonopy, phonon spectrum and thermal properties from given force constants (4 atoms): 1 s on 4 vCPUs (AMD EPYC).", "phonopy, phonon density of states from given force constants (4 atoms): 1 s on 4 vCPUs (AMD EPYC).", "phonopy, phonon dispersion from given force constants (4 atoms): 2 s on 4 vCPUs (AMD EPYC).", "Together these used 7.1 vCPU-hours."]}}